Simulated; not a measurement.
{"formula": "CuScSnS3", "space_group": "Pnma", "property": "Bader charges", "method": {"name": "r²SCAN, with Bader's analysis of the density", "program": "our DFT code", "known_error": "In our tests on over 100 crystals, our DFT code's and VASP's mean charges of an element differed by 0.01 e in the median, and by about 0.3 e at most, in perchlorates, where our DFT code's match a calculation with all the electrons."}, "notes": ["Sites are numbered by element in the order of the structure's list, and are given only where an element's atoms differ by 0.05 e or more.", "A Bader charge is not an oxidation state: in a salt it's usually smaller, and in an alloy it also counts how the atoms share the space.", "Our own script averages the atoms' charges, and gives any maximum of the density on a bond between two like atoms of a non-metal or metalloid to those atoms.", "The values leave out spin–orbit coupling.", "The remaining notes are on the crystal's structure and ground state.", "r²SCAN puts Cu's and Ag's filled d levels too high, so such a compound's gap is typically 0.6 to 1.1 eV too narrow, and can close."], "structure": {"cell": {"a": 9.773, "b": 3.79, "c": 12.742}, "sites": [["Cu", "4c", 0.2384, 0.25, 0.2195], ["Sc", "4c", 0.0194, 0.25, 0.74], ["Sn", "4c", 0.2872, 0.25, 0.4927], ["S", "4c", 0.0432, 0.25, 0.1177], ["S", "4c", 0.2631, 0.25, 0.8264], ["S", "4c", 0.4239, 0.25, 0.1142]], "relaxed_in": "r²SCAN", "starting_structure": "a calculated one from the Open Quantum Materials Database"}, "values": {"mean_charges_e": {"Cu": 0.44, "Sc": 1.84, "Sn": 1.17, "S": -1.15}, "charges_of_unlike_sites_e": {"S1": -1.18, "S2": -1.16, "S3": -1.12}, "mean_basin_volumes_Å3": {"Cu": 12.3, "Sc": 10.2, "Sn": 21.3, "S": 24.7}}, "ground_state": {"method": "r²SCAN", "program": "our DFT code", "energy_above_hull_meV_per_atom": 52, "magnetic_order": "none"}, "run_times": {"this_property": ["Our DFT code, r²SCAN single point with Bader charges (24 atoms, 84 k-points): 25 s on 16 vCPUs (Intel Xeon)."]}}